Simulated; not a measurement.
{"formula": "Y4Cu3Sb8", "space_group": "I-42m", "property": "relaxed structure and formation energy", "method": {"name": "r²SCAN", "program": "dft", "known_error": "On compounds other than oxides and halides in our tests, it missed measured formation enthalpies by 0.06 eV per atom and volumes by 1.6% on average. Its competing phases and elements may have used any of our builds. Put on one zero, their energies agreed within 0.13 meV per atom in nine of ten, but about one magnetic run in fifty ended in another state."}, "notes": ["A learned potential took the relaxation's first steps, and DFT finished it. No distortion of lower symmetry was looked for, except any that an order of spins or orbitals brings, so the crystal may be unstable against one.", "The values with spin–orbit coupling rest on a further run, with no atom moved. All the others leave it out.", "The hull is built from a list of measured and predicted phases of these elements, in the same method. Most of those were relaxed by a learned potential and then loosely by DFT, which in a few left the potential's cell as it was.", "In our tests the cohesive energies of 22 transition metals missed by 0.4 eV per atom on average, and a compound carries its elements' errors in proportion.", "The states at the Fermi level are averaged over about 0.1 eV.", "A label such as Cu1 counts that element's sites, in the structure's order.", "The formation energy is relative to hcp Y (ferromagnetic in r²SCAN, unlike the real metal; the moments lower that metal by about 40 meV per Y atom), fcc Cu and rhombohedral Sb.", "Our list of phases has no other structure of this formula, so none was compared."], "structure": {"cell": {"a": 6.112, "c": 19.294}, "sites": [["Y", "8i", 0.2467, 0.2467, 0.1217], ["Cu", "2a", 0, 0, 0], ["Cu", "4c", 0, 0.5, 0], ["Sb", "4d", 0, 0.5, 0.25], ["Sb", "4e", 0, 0, 0.25], ["Sb", "8i", 0.2438, 0.2438, 0.4263]], "relaxed_in": "r²SCAN", "before_relaxation": {"source": "a guess, made by putting other elements into another crystal's structure, and relaxing or resizing it with learned potentials", "space_group": "I-42m", "cell": {"a": 6.084, "c": 19.422}, "sites": [["Y", "8i", 0.243, 0.243, 0.1222], ["Cu", "2a", 0, 0, 0], ["Cu", "4c", 0, 0.5, 0], ["Sb", "4d", 0, 0.5, 0.25], ["Sb", "4e", 0, 0, 0.2515], ["Sb", "8i", 0.2424, 0.2424, 0.4242]]}}, "values": {"formation_energy_eV_per_atom": -0.742, "energy_above_hull_meV_per_atom": 5, "cohesive_energy_eV_per_atom": 3.98, "band_gap_eV": 0.0, "states_at_fermi_level_per_eV_per_atom": 0.28, "unenhanced_sommerfeld_coefficient_mJ_per_K2_per_mol_of_atoms": 0.65, "density_g_per_cm3": 7.01, "volume_Å3_per_atom": 24.02, "magnetic_order": "none", "formation_energy_with_spin_orbit_eV_per_atom": -0.744, "band_gap_with_spin_orbit_eV": 0.0, "states_at_fermi_level_with_spin_orbit_per_eV_per_atom": 0.26, "dimensions_of_bonding": 3, "is_polar": false, "nearest_neighbours_Å": {"Cu–Sb": 2.59, "Sb–Sb": 3.06, "Y–Cu": 3.17}, "neighbours": {"Y": "3 Cu (1 at 3.17 and 2 at 3.19 Å) and 8 Sb at 3.18 to 3.30 Å [1 more Sb at 3.77 Å]", "Cu1": "4 Sb at 2.63 Å, 4 Cu at 3.06 Å and 4 Y at 3.17 Å", "Cu2": "4 Sb at 2.59 Å, 2 Cu at 3.06 Å and 4 Y at 3.19 Å", "Sb1": "4 Sb at 3.06 Å and 4 Y at 3.29 Å", "Sb2": "4 Sb at 3.06 Å and 4 Y (2 at 3.27 and 2 at 3.30 Å)", "Sb3": "3 Cu (2 at 2.59 and 1 at 2.63 Å) and 4 Y (2 at 3.18 and 2 at 3.21 Å) [1 more Y at 3.77 Å]"}, "lowest_mixture_of_other_formulas": [{"formula": "YCuSb2", "space_group": "P4/nmm", "share_of_atoms": 0.8, "formation_energy_eV_per_atom": -0.7, "structure_is_from": "the Materials Project"}, {"formula": "YSb", "space_group": "Fm-3m", "share_of_atoms": 0.133, "formation_energy_eV_per_atom": -1.399, "structure_is_from": "the Materials Project"}, {"formula": "Sb", "share_of_atoms": 0.067}], "energy_above_that_mixture_meV_per_atom": 5}, "notes_on_the_results": {"notes": ["The relaxed crystal is itself among the listed phases, one built by analogy with a form of La₄Cu₃Sb₈.", "No lower state came from starting with parallel spins."]}, "run_times": {"relaxation_and_ground_state": ["The learned potential PET-MAD, first guess at the structure, which DFT may not use (15 atoms): 15 s on 4 vCPUs (AMD EPYC).", "r²SCAN single point, 5 runs (15 atoms): from 12 s (100 k-points, light settings) to 24 s (100 k-points, spin-polarised, light settings) on 4 vCPUs (AMD EPYC), summing to 95 s.", "r²SCAN relaxation, 2 runs (15 atoms): 18 s (100 k-points, 6 steps) and 19 s (243 k-points, 4 steps) on 16 vCPUs (AMD EPYC).", "r²SCAN single point with band energies (15 atoms, 147 k-points, bands at 65 k-points): 18 s on 16 vCPUs (AMD EPYC).", "r²SCAN single point with density of states (15 atoms, 75 k-points, 600-point k-mesh for the density of states): 15 s on 16 vCPUs (AMD EPYC).", "r²SCAN+SOC single point with density of states (15 atoms, 75 k-points, 600-point k-mesh for the density of states): 46 s on 16 vCPUs (AMD EPYC).", "Together these used 38 vCPU-minutes."]}}